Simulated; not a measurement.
{"formula": "NH4H2PO2", "space_group": "Cmme", "property": "refractive index and optical absorption", "method": {"name": "r²SCAN+rVV10 by independent particles, moved to HSE06's gap, without excitons, local fields, phonons or spin–orbit coupling", "program": "dft", "known_error": "In our tests on three crystals of molecules or rare-gas atoms the refractive index was 6 to 9% too high, partly because their relaxed cells are denser than the measured ones."}, "notes": ["The onsets rest on HSE06's gap, which is too narrow in such crystals, and leave out excitons, which lower a real edge and so take back much of that error, or reverse it. In our two tests, that gap lay 0.3 and 0.4 eV above the measured edge of absorption.", "Coordinates of k are in the reciprocal axes of the conventional cell.", "The remaining notes are on the crystal's structure and ground state.", "In a crystal of molecules, the gap in r²SCAN+rVV10 was typically 35 to 45% narrower than by G₀W₀ in our tests."], "structure": {"cell": {"a": 7.32, "b": 11.461, "c": 3.851}, "sites": [["N", "4a", 0.25, 0, 0], ["H", "8n", 0.1514, 0.25, 0.1995], ["H", "16o", 0.1676, 0.0522, 0.8453], ["P", "4g", 0, 0.25, 0.4266], ["O", "8m", 0, 0.1361, 0.6242]], "relaxed_in": "r²SCAN+rVV10", "starting_structure": "a measured one from the Crystallography Open Database"}, "values": {"refractive_index_at_long_wavelengths": 1.61, "electronic_permittivity": 2.6, "refractive_index_at_589_nm": 1.63, "refractive_index_at_589_nm_by_polarisation": {"along a": 1.62, "along b": 1.64, "along c": 1.62}, "birefringence_at_long_wavelengths": 0.021, "birefringence_at_589_nm": 0.02, "abbe_number": 60, "onset_of_direct_absorption_at_1_per_μm_eV": 6.85, "onset_above_band_gap_eV": 0.21, "onset_of_direct_absorption_at_10_per_μm_eV": 7.67, "direct_absorption_at_589_nm_per_μm": 0, "efficiency_of_an_ideal_solar_cell_0.5_μm_thick_by_direct_absorption_percent": 0.0}, "ground_state": {"method": "r²SCAN+rVV10", "program": "dft", "energy_above_hull_meV_per_atom": 21, "magnetic_order": "none"}, "notes_on_the_results": {"notes": ["Every transition is moved up by 1.06 eV, which makes the least direct gap 6.70 eV, as in HSE06. The band gap in HSE06 is 6.64 eV, and without phonons nothing is absorbed between the two.", "The transition across r²SCAN+rVV10's least direct gap, at a point near k = (0, 0, 0.11), is weak: its Kane energy 2|p|²/m is 0.19 eV, as a mean over polarisations (0.57 along a, 0.00 along b and 0.00 along c). The first transition at that point whose mean Kane energy is 1 eV or more lies 2.20 eV higher.", "Some polarisation reaches 1 per μm at 6.73 eV, and at 7.32 eV all of them do, a spread of 0.59 eV. By axis, it is first reached at 6.73 eV along a, 7.20 eV along b and 7.32 eV along c.", "Up to 14 eV, the mean ε₂, smoothed by 0.1 eV, has peaks of 3.2 at 9.3 eV, 2.5 at 10.3 eV and 3.4 at 12.9 eV.", "The remaining notes are on the crystal's structure and ground state.", "Its volume ends 5% smaller than in the measured structure from which it began. The calculation leaves out thermal and zero-point expansion."]}, "run_times": {"this_property": ["HSE06 single point with band energies (20 atoms, 45 k-points, bands at 6 k-points): 11 s on 16 vCPUs (AMD EPYC).", "r²SCAN+rVV10 single point with independent-particle optics (20 atoms, 96 k-points, 74 bands, k·p interpolation between the k-points): 40 s on 4 vCPUs (AMD EPYC).", "r²SCAN+rVV10 single point with independent-particle optics (20 atoms, 96 k-points, 1 k-point for the optics, 33 empty bands): 17 s on 4 vCPUs (AMD EPYC).", "Together these used 6.7 vCPU-minutes."]}}